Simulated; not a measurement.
{"formula": "La3RuAl3Ge2", "space_group": "P-62m", "property": "optical response and colour of a metal", "method": {"name": "r²SCAN", "program": "dft", "known_error": "In our tests on 21 metals, its reflectance near 633 nm missed the measured one by 4 percentage points in the median, but by 19 to 28 in copper, TiN and AuAl₂, and in an earlier test by 38 in VN."}, "notes": ["The spectrum is that of independent particles, without local fields or spin–orbit coupling. The free electrons' damping isn't calculated, but taken as 0.1 eV. The transitions between bands are smeared by 0.1 eV, and their lifetimes, which would smooth peaks and dips, are left out.", "A reflectance is a flat surface's at normal incidence, and the colour is that of its mirror reflection in daylight. They and ε are means over polarisations. The film is free-standing and has that mean ε, and the sunlight is AM1.5G. The sphere is far smaller than the wavelength, and a value for a range is a mean over photon energy.", "r²SCAN misplaces the f levels of La, so the transitions from or to them are unreliable.", "The lowest plasmon is taken as the first energy at which ε₁ rises through zero with an ε₂ under 2, or under 5 if that zero is sharp. The strongest peak of energy loss can lie far higher. Over 8 eV ε₁ often grazes zero, so the plasmon can be many eV wide, and another zero could have counted. Its energy hasn't been tested against measurement."], "structure": {"cell": {"a": 7.273, "c": 4.434}, "sites": [["La", "3f", 0.4071, 0, 0], ["Ru", "1a", 0, 0, 0], ["Al", "3g", 0.7832, 0, 0.5], ["Ge", "2d", "1/3", "2/3", 0.5]], "relaxed_in": "r²SCAN", "starting_structure": "a calculated one from the Alexandria database"}, "values": {"unscreened_plasma_energy_of_free_electrons_eV": 2.48, "least_unscreened_plasma_energy_over_polarisations_eV": 2.31, "polarisation_of_plasmon_and_onset": "along c", "lowest_plasmon_eV": 13.85, "interband_onset_eV": null, "reflectance_percent": {"450 nm": 53, "550 nm": 51, "633 nm": 48, "650 nm": 48}, "permittivity_at_633_nm": {"ε1": 14, "ε2": 20}, "interband_ε2": {"0.5 eV": 20, "0.75 eV": 16, "1 eV": 16, "1.25 eV": 16, "1.5 eV": 19, "2 eV": 20, "3 eV": 23, "5 eV": 7.8}, "colour_CIELAB": {"L*": 77, "a*": -1, "b*": -2, "C*": 3}, "sunlight_absorbed_by_an_opaque_piece_percent": 50, "daylight_through_a_10_nm_film_percent": 19, "width_of_hyperbolic_range_eV": 0.0, "absorption_of_a_small_sphere_in_water_um2_per_um3": {"400 to 700 nm": 9.3, "700 to 1350 nm": 3.6}, "mean_interband_ε2_from_800_to_2500_nm": 17}, "ground_state": {"method": "r²SCAN", "program": "dft", "energy_above_hull_meV_per_atom": 72, "magnetic_order": "none"}, "notes_on_the_results": {"notes": ["The free electrons' plasma energy is 2.48 eV (2.3 across c and 2.8 along c). The plasmon is given for light polarised along c, where the crystal conducts best. That polarisation's ε₁ first rises through zero at 0.50 eV, but with an ε₂ of 11 that is too damped to count as a plasmon. The lowest zero that is sharp, or has little loss, is the plasmon at 13.85 eV.", "Up to 8 eV, the mean ε₂ of the transitions between bands has a local peak of 24 at 2.5 eV. For light polarised along c, the ε₂ of the transitions between bands is already over 1 at 0.3 eV, the lowest energy that is looked at, so no onset is given. A clear window, in which it stays under 1 just above the plasmon, is looked for only where the plasmon lies under 5 eV.", "At 633 nm, by axis, ε is 15 + 24i across c and 12 + 13i along c. Depending on the polarisation, it reflects 52% across c and 41% along c, a contrast of 11 points.", "The absorption of a small sphere of it in water has no strong, clear peak between 0.5 and 5 eV, but rises to 62 μm² per μm³ by 5 eV. The sphere's plasmon needs ε₁ near −3.5 and a small ε₂.", "From 4.97 eV to 5.30 eV, ε₁ is negative for one polarisation and positive for another, and that is the widest of several such stretches. But to count as hyperbolic it has to be larger in size than ε₂ in both, and no such range is 0.05 eV wide. Within that stretch it comes nearest at 5.08 eV, where ε is −4.9 + 7.6i across c and 0.86 + 7.8i along c."]}, "run_times": {"this_property": ["r²SCAN single point with independent-particle optics (9 atoms, 360 k-points, 144 bands, k·p interpolation between the k-points): 74 s on 4 vCPUs (AMD EPYC)."]}}